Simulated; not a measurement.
{"formula": "MnFe2O4", "space_group": "Fd-3m", "property": "the band gap in LAK, TASK, mTASK or HLE17, semilocal stand-ins for a hybrid", "method": {"name": "a meta-GGA made for gaps, starting from the crystal as relaxed in r²SCAN+U (U = 1.7 eV on Mn and 2.5 eV on Fe)", "program": "VASP 6.6.1", "settings": {"functional": "mTASK"}, "run_in": "mTASK", "in_general": "Each meta-GGA is self-consistent on the ground state's structure and magnetic order, without spin–orbit coupling. In our tests against measured gaps, mean errors for s–p semiconductors and wide-gap insulators were: TASK +0.1 and −0.5 eV, mTASK +0.4 and +0.5, LAK −0.2 and −2.4, HLE17 −0.3 and −1.7, and r²SCAN −0.6 and −2.5. All were low for oxides with empty d shells, and TASK averaged −0.7 in oxides and fluorides. VASP gives the levels, and our own scripts find the band edges. Any check in GPAW calls Libxc through a wrapper of our own for LAK and HLE17, and makes some of its PAW files afresh.", "caveats": ["It is calculated as a normal spinel, with all the Mn on the tetrahedral sites. Real samples are partly inverted."]}, "structure": {"origin_choice": 2, "cell": {"a": 8.532}, "sites": [["Mn", "8a", 0.125, 0.125, 0.125], ["Fe", "16d", 0.5, 0.5, 0.5], ["O", "32e", 0.2613, 0.2613, 0.2613]], "relaxed_in": "r²SCAN+U (U = 1.7 eV on Mn and 2.5 eV on Fe)", "starting_structure": "a measured one from the Crystallography Open Database"}, "values": {"band_gap_in_mTASK_in_eV": 1.15, "excess_of_the_least_direct_gap_over_the_band_gap_in_mTASK_in_eV": 0}, "notes_on_the_results": {"notes": ["Band gap in mTASK, by VASP, on the structure and in the magnetic order that r²SCAN+U gave: 1.15 eV, direct, at Γ. Both edges belong to the minority spin.", "Band gap in r²SCAN+U itself, by our DFT code in the ground state: 1.03 eV, direct, at Γ.", "Moments within atomic spheres in mTASK: Mn 4.03 μB (r²SCAN+U has 3.93), Fe 4.07 μB (r²SCAN+U has 3.99), O 0.28 μB (r²SCAN+U has 0.26)."]}, "run_times": {"this_calculation": ["VASP, mTASK ground state and band-edge search, including its r²SCAN start (14 atoms, 4×4×4 k-mesh, spin-polarised): 8.5 min on 16 vCPUs (AMD EPYC)."]}}